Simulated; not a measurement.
{"formula": "Na2YBiS4", "space_group": "P2/m", "property": "band gap", "method": {"name": "HSE06, without phonons or spin–orbit coupling, but for the values that name the coupling", "program": "dft", "known_error": "In our tests on 56 compounds of Tl, Pb or Bi, HSE06 without spin–orbit coupling missed the measured gap by 0.5 eV on average, and was usually too wide."}, "notes": ["The change that spin–orbit coupling makes to the gap is from HSE06 made self-consistent with it.", "In our tests on 16 gaps under 4 eV, HSE06 with the coupling was 0.2 eV narrower than measured on average, and it can be 1 eV narrower in an ionic crystal.", "Coordinates of k are in the reciprocal axes of the conventional cell."], "structure": {"cell": {"a": 6.982, "b": 4.008, "c": 7.053, "beta": 109.15}, "sites": [["Na", "1a", 0, 0, 0], ["Na", "1e", 0.5, 0.5, 0], ["Y", "1f", 0, 0.5, 0.5], ["Bi", "1g", 0.5, 0, 0.5], ["S", "2m", 0.2375, 0, 0.7299], ["S", "2n", 0.2476, 0.5, 0.2646]], "relaxed_in": "r²SCAN", "starting_structure": "a calculated one from the Alexandria database"}, "values": {"band_gap_eV": 2.72, "gap_type": "indirect", "valence_top_at": "zone-boundary point k = (0, 0.5, 0)", "conduction_bottom_at": "zone-boundary point k = (0, 0, 0.5)", "least_direct_gap_eV": 2.9, "least_direct_gap_at": "zone-boundary point k = (0.5, 0, 0)", "band_gap_with_spin_orbit_eV": 2.22, "least_direct_gap_with_spin_orbit_eV": 2.37}, "ground_state": {"method": "r²SCAN", "program": "dft", "energy_above_hull_meV_per_atom": 1, "band_gap_eV": 2.42, "band_gap_with_spin_orbit_eV": 1.92, "magnetic_order": "none"}, "run_times": {"this_property": ["HSE06 single point with band energies (8 atoms, 54 k-points, bands at 6 k-points): 9 s on 16 vCPUs (AMD EPYC).", "HSE06 single point (8 atoms, 16 k-points): 5 s on 16 vCPUs (AMD EPYC).", "HSE06+SOC single point (8 atoms, 16 k-points): 16 s on 16 vCPUs (AMD EPYC).", "Together these used 8.0 vCPU-minutes."]}}